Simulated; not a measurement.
{"formula": "CsPbCl3", "space_group": "Pnma", "property": "Bader charges", "method": {"name": "r²SCAN+rVV10, with Bader's analysis of the density", "program": "our DFT code", "known_error": "In our tests on over 100 crystals, our DFT code's and VASP's mean charges of an element differed by 0.01 e in the median, and by about 0.3 e at most, in perchlorates, where our DFT code's match a calculation with all the electrons."}, "notes": ["A Bader charge is not an oxidation state: in a salt it's usually smaller, and in an alloy it also counts how the atoms share the space.", "Our own script averages the atoms' charges, and gives any maximum of the density on a bond between two like atoms of a non-metal or metalloid to those atoms.", "The values leave out spin–orbit coupling.", "The remaining notes are on the crystal's structure and ground state.", "Without spin–orbit coupling, the gap in r²SCAN+rVV10 of a halide of Tl or Pb is typically about 10% too narrow.", "With spin–orbit coupling a gap in r²SCAN+rVV10 is usually too narrow, so it needn't be nearer the real one than the gap without."], "values": {"mean_charges_e": {"Cs": 0.88, "Pb": 1.33, "Cl": -0.74}, "mean_basin_volumes_Å3": {"Cs": 39.8, "Pb": 23.5, "Cl": 35.8}}, "structure": {"cell": {"a": 8.013, "b": 11.23, "c": 7.682}, "sites": [["Cs", "4c", 0.0592, 0.25, 0.4824], ["Pb", "4a", 0, 0, 0], ["Cl", "4c", 0.4925, 0.25, 0.5655], ["Cl", "8d", 0.2011, 0.5343, 0.6971]], "relaxed_in": "r²SCAN+rVV10", "starting_structure": "a calculated one from the Open Quantum Materials Database"}, "ground_state": {"method": "r²SCAN+rVV10", "program": "our DFT code", "energy_above_hull_meV_per_atom": 10, "magnetic_order": "none"}, "run_times": {"this_property": ["Our DFT code, r²SCAN+rVV10 single point with Bader charges (20 atoms, 72 k-points): 16 s on 16 vCPUs (AMD EPYC)."]}}